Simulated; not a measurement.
{"formula": "Al", "space_group": "P6_3/mmc", "property": "orbital make-up of the electronic states", "method": {"name": "r²SCAN, with Löwdin's projections of the states", "program": "our DFT code", "known_error": "In our tests on 61 crystals, our DFT code and VASP agreed within 0.05 eV on a centre and 1 point on a share nine times in ten, but another choice of orbitals often changes a share by 10 to 60% of itself, and typically moves a centre by 0.1 eV, or by 0.3 for an early metal's d and 0.7 for a metal's p."}, "notes": ["Our DFT code projects the states on free atoms' orbitals, made orthogonal by Löwdin's method, and our own script averages over energy, so counts and shares are approximate.", "A shell's centre is the mean energy of the middle 80% of its filled states, over all its element's atoms, and its marks are the means around their 10% and 90% points. Its count includes its share of the bonds, so a formally empty shell has one too.", "Energies are from the Fermi level, and states are counted down to −17 eV. A shell may have gaps between its marks, so its centre is a mean and needn't be a level. Weight in a distant band can pull a mark far out, and the centre too.", "Densities of states are of both spins, and are converged to about 5%, except beside narrow peaks and in dips. Those at the Fermi level are averaged over about 0.1 eV, so beside a steep edge they take in its tail.", "The rest of the states lies in shells that aren't named, such as most elements' outer s, or in no orbital, as between the atoms."], "caution": "The crystal's structure or ground state is in some doubt; see the notes after the results.", "structure": {"cell": {"a": 2.818, "c": 4.658}, "sites": [["Al", "2c", "1/3", "2/3", 0.25]], "relaxed_in": "r²SCAN", "starting_structure": "a calculated one from the Materials Cloud three-dimensional crystals database, as copied in the data set Massive Atomic Diversity"}, "values": {"filled_shells": {"Al 3p": {"electrons_per_atom": 2.0, "centre_eV": -4.56, "lower_mark_eV": -9.1, "upper_mark_eV": -0.9}}, "states_at_the_fermi_level_per_eV_per_atom": 0.39, "mean_states_per_eV_per_atom_in_ranges_from_the_fermi_level": {"−1.5 to 0 eV": 0.36, "−0.3 to 0 eV": 0.39, "0 to 0.3 eV": 0.39, "0 to 1.5 eV": 0.4}, "shares_at_the_fermi_level_percent": {"Al 3p": 63, "the rest": 37}, "states_at_the_fermi_level_per_eV_per_atom_of_its_element": {"Al 3p": 0.24}}, "ground_state": {"method": "r²SCAN", "program": "our DFT code", "energy_above_hull_meV_per_atom": 39, "magnetic_order": "none"}, "notes_on_the_results": {"notes": ["Within 1.5 eV of the Fermi level the density of states, per eV and atom and averaged over about 0.1 eV, is highest (0.43) at +0.90 eV. Within 1.5 eV of the Fermi level it is lowest (0.33) at −0.65 eV.", "The remaining notes are on the crystal's structure and ground state.", "Another structure of this formula, a measured one (COD 9012002) in space group Fm-3m, lies 38 meV per atom below the crystal."]}, "run_times": {"this_property": ["Our DFT code, r²SCAN single point with density of states (2 atoms, 1,568 k-points, 10,206-point k-mesh for the density of states): 3 s on 4 vCPUs (AMD EPYC)."]}}